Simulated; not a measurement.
{"series": "The residual resistivity of Ta (bcc) with Re on sites of Ta", "what_changes": "their number", "about": "These values are gathered from the members' own records, and the series may have further members that aren't given here. A pair of members is compared in the methods that have both. The methods disagree on it if two put it in opposite orders, each by more than any stated margin, and it's otherwise too close to tell if one is within that margin. Signs are counted likewise. A percentage is null where the mean size is within the margin. Agreement between methods doesn't show that they're right.", "quantities": [{"quantity": "the residual resistivity, in µΩ·cm", "methods_and_checks": ["The Kubo–Greenwood formula on plane-wave DFT in VASP, with our own extrapolation from an added scattering rate η to none, in three random supercells of about 200 sites, with their atoms at rest after relaxations by a learned potential and then PBEsol. The cells' scatter leaves a value unsure by several per cent or more, in all the methods alike, so close members' order is unsure. We didn't calculate whether a crystal would hold so much disorder. We compared about 680 of our results with about 3 defects for each 100 sites, in PBEsol, with the dilute limit by another method and program, which they needn't match exactly. In hosts with ample carriers, about 530 defects with no spin gave a median of 0.99 times that limit, with four fifths between 0.78 and 1.22 times, and all between 0.3 and 2.5. Another 70 weak scatterers, whose limit is under 5 µΩ·cm, gave 0.8 to 2.3 times, and 34 that were run with spin 0.2 to 1.9. In semimetals and other hosts with few carriers, 46 gave 0.1 to 3.3 times. That leaves out the cases that we call unresolved and ten whose guests lay in another place, and no larger amount was compared. The functionals share these errors, so their spread is no bound on them. This method narrowly passed its lab check on crystals. r²SCAN (or PBEsol, for three with moments) was off by a factor of 1.32 on average, where our limit for passing is 1.35, against the measured residual resistivities of 21 crystals with 2 to 26% of vacancies or solutes. It gave 0.6 to 1.3 times the measured value, but 3.5 times for one nitride whose perfect crystal is unstable. It put in the right order all ten pairs that differ only in amount, and whose measured values differ by over 20%. None had interstitials or exchanged atoms, and none was of NiAl, TiN, Ru, Mo, Rh or Ir."], "members": [{"member": "3.0 for each 100 of all its sites", "r²SCAN": 3.5, "PBEsol": 3.6, "LDA": 3.7}, {"member": "12.0 for each 100 of all its sites", "r²SCAN": 11.6, "PBEsol": 10.7, "LDA": 10.6}], "agreement": {"margin": 2.0, "all methods": {"on_each_member's_sign": {"agree": 2, "disagree": 0}, "on_each_pair's_order": {"agree": 1, "disagree": 0}}, "PBEsol against r²SCAN": {"on_each_member's_sign": {"agree": 2, "disagree": 0}, "on_each_pair's_order": {"agree": 1, "disagree": 0}, "mean_difference": -0.4, "mean_absolute_difference_as_percent_of_the_mean_size": 6.6, "mean_absolute_difference_in_changes_between_members_as_percent_of_their_mean_size": 12.3}, "LDA against r²SCAN": {"on_each_member's_sign": {"agree": 2, "disagree": 0}, "on_each_pair's_order": {"agree": 1, "disagree": 0}, "mean_difference": -0.4, "mean_absolute_difference_as_percent_of_the_mean_size": 7.9, "mean_absolute_difference_in_changes_between_members_as_percent_of_their_mean_size": 14.8}}}]}